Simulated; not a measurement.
{"formula": "LiAl(NH2)4", "space_group": "P2_1/c", "property": "point defect", "of": {"defect": "Al on Li's site"}, "method": {"name": "r²SCAN+rVV10 supercell at one k-point, searched from several starting structures in PBEsol, corrected for its size, and set against HSE06's band edges", "program": "VASP 6.6.1, with our DFT code for the band edges and the permittivity, and pydefect 0.10.1 for the correction"}, "notes": ["Charges from +2 to 0 were calculated, in a supercell of 112 atoms whose images lie 10.1 Å apart. There, at one mean-value k-point, away from Γ, VASP relaxed twelve defect structures with PBEsol, and then, with r²SCAN+rVV10, the best at each charge that the defect held. A relaxation stops, often at its first step in the second functional, once it is predicted to gain under 4 meV more in the first or 8 meV in the second, and that gain is counted. One that runs out of steps may have up to 50 meV left. The size correction (after Kumagai and Oba) uses a static permittivity of 3.7 to 4.4 by axis.", "The remaining notes are on the crystal's structure and ground state.", "The gap in r²SCAN+rVV10 is typically 20 to 30% too narrow, by our tests."], "caution": "Some of these results are doubtful; see the notes after them.", "values": {"host_band_gap_eV": 5.01, "stable_charges": [2, 1, 0], "further_charges_may_be_stable": true, "transition_levels": [{"charges": "+2/+1", "above_valence_band_eV": 3.25, "below_conduction_band_eV": 1.76}, {"charges": "+1/0", "above_valence_band_eV": 3.88, "below_conduction_band_eV": 1.12}], "formation_energy_with_fermi_level_at_valence_band_top_eV": {"+2": -3.08, "+1": 0.17, "0": 4.05}, "formation_energy_with_fermi_level_in_mid_gap_eV": 1.92, "growth_for_these_energies": {"chemical_potentials_from_elements_at_0_K_eV": {"Al": -2.33, "Li": -1.01}, "in_equilibrium_with": ["N₂ gas at 1000 K and 1 bar", "solid AlN from the Materials Project", "solid LiNH₂ from the Materials Project"]}, "unpaired_electrons": {"+2": 0, "+1": 1, "0": 0}, "capture_of_a_carrier": {"charge_before": 1, "captures": "hole", "zero_phonon_line_eV": 3.25, "relaxation_energy_eV": 1.59, "mean_phonon_energy_meV": 70, "huang_rhys_factor": 22.9, "classical_barrier_to_nonradiative_capture_eV": 0.43, "emission_peak_if_radiative_eV": 1.66, "emission_width_at_300_K_eV": 0.84}}, "structure": {"cell": {"a": 7.173, "b": 7.07, "c": 11.601, "beta": 126.99}, "sites": [["Li", "4e", 0.1507, 0.0384, 0.3772], ["Al", "4e", 0.3631, 0.7373, 0.3569], ["N", "4e", 0.2063, 0.5404, 0.2252], ["N", "4e", 0.2578, 0.7409, 0.969], ["N", "4e", 0.2618, 0.5381, 0.75], ["N", "4e", 0.3113, 0.2382, 0.017], ["H", "4e", 0.1023, 0.6953, 0.4274], ["H", "4e", 0.1421, 0.5592, 0.6422], ["H", "4e", 0.2088, 0.5474, 0.1385], ["H", "4e", 0.2368, 0.2498, 0.5686], ["H", "4e", 0.2461, 0.115, 0.9605], ["H", "4e", 0.2525, 0.0942, 0.7633], ["H", "4e", 0.3657, 0.7203, 0.5742], ["H", "4e", 0.3913, 0.038, 0.2605]], "relaxed_in": "r²SCAN+rVV10", "starting_structure": "a calculated one from the Open Quantum Materials Database"}, "ground_state": {"method": "r²SCAN+rVV10", "program": "our DFT code", "energy_above_hull_meV_per_atom": 0, "magnetic_order": "none"}, "notes_on_the_results": {"notes": ["Aligned by the mean electrostatic potential, HSE06's valence-band top lies 0.69 eV below r²SCAN+rVV10's, and its conduction-band bottom 0.38 eV above r²SCAN+rVV10's, whose gap is 3.94 eV with the supercell's settings. Unless it is said below, a deep level stays put while those edges move, so its depth changes by that edge's shift.", "At a charge of +2, it has 4 N at 1.87 to 1.92 Å and 3 H at 2.42 Å, where Li had 4 N at 2.05 to 2.15 Å and 3 H at 2.43 to 2.50 Å. At a charge of +1, with one unpaired electron and 47% of the atoms' spin on one Al and one N, it has 4 N at 1.96 to 2.03 Å and 3 H at 2.50 to 2.61 Å, where Li had 4 N at 2.05 to 2.15 Å and 3 H at 2.43 to 2.50 Å, and lies 0.4 Å off the site, and one H atom has moved 0.8 Å towards the defect's site. At a charge of 0, it has 3 N at 1.99 to 2.06 Å and 5 H at 2.41 to 2.64 Å, where Li had 4 N at 2.05 to 2.15 Å and 4 H at 2.43 to 2.57 Å (of which 1 N is now 3.63 Å away), and lies 1.3 Å off the site, and one H atom has moved 1.1 Å towards the defect's site.", "By these energies the crystal can't form from H₂ and N₂ at 1000 K and 1 bar (−0.71 eV for H and −1.03 eV for N), so the growth that needs the least of those gases is taken, whether or not it is the best.", "At a charge of +1 the defect can capture a hole from the valence-band top, which frees 3.25 eV. The atoms then move, by 4.8 amu^½ Å in mass-weighted distance, and give 1.59 eV to phonons, so the emission peaks at 1.66 eV. Of that relaxation, 0.31 eV is the correction for the cell's size, mostly for the ions' polarisation beyond it. The motion and its forces are only those within the cell. By the forces that set off that motion, the phonons' mean energy is 70 meV, and so the Huang–Rhys factor is 23. That makes the band 0.78 eV wide at half its height in the cold, and 0.84 eV at 300 K. The two states' parabolas cross 0.43 eV up, which is the classical barrier to capture without light. Any error in HSE06's gap passes into these energies. Stiff modes rule the phonons' mean energy, so the Huang–Rhys factor is a lower bound. The hole is taken from its band's edge, though by this method it first traps itself in this crystal, by 0.99 eV, which would lower the zero-phonon line by as much. In our tests in GaN, this method's emission peaks were 0.15 to 0.9 eV too low.", "At a charge of 0 at least one starting structure didn't settle, or rearranged the whole cell, and is left out. No run was made at a negative charge, since the search stops where PBEsol shows no level of the defect's own for more electrons, so such a state isn't ruled out.", "With the Fermi level less than 1.54 eV above the valence-band top its energy is below zero, so it would form until it had pushed the Fermi level back.", "The size correction reaches 2.2 eV, so the energy at a charge of +2 is less sure. Only the nearest neighbours are listed, so longer bonds may be left out. HSE06 often makes so wide a gap too narrow, by a few tenths of an eV or, in the widest, by over 2 eV, so levels may lie further from one edge or both than is given, and one just inside the true gap may be missed. The edges' error also passes into the formation energies of charged states, and of those with a shallow or localised carrier.", "The remaining notes are on the crystal's structure and ground state.", "Learned potentials relaxed some other structures of this formula and put them higher, and DFT didn't calculate them, so one may still be lower."], "on_the_method": {"known_error": "This sort of defect wasn't checked systematically, but donors' levels deeper than 0.1 eV were 0.4 eV from measured ones on average, and anion vacancies' 0.6 eV; formation energies were 0.5 eV off for Schottky and Frenkel pairs, nearly all in halides, and a like calculation of neutral oxygen vacancies was 0.8 eV off."}}, "run_times": {"this_property": ["Our DFT code, r²SCAN single point, 2 runs (56 atoms): 7 s (96 k-points) and 12 s (24 k-points) on 16 vCPUs.", "Our DFT code, r²SCAN single point with band energies, 3 runs (56 atoms): from 5 s (24 k-points, bands at 5 k-points) to 14 s (48 k-points, bands at 4 k-points) on 16 vCPUs, summing to 28 s.", "Our DFT code, HSE06 single point (56 atoms, 12 k-points): 1.9 min on 16 vCPUs (Intel Xeon).", "Our DFT code, r²SCAN DFPT Γ-point phonons, permittivity and Born charges with their ground state (56 atoms, 24 k-points, further k-points of its own for the field's response): 1.9 min on 16 vCPUs (Intel Xeon).", "pydefect, finite-size charge corrections, 12 runs: 2 to 3 s each on 4 vCPUs (AMD EPYC), summing to 30 s.", "Its runs, timed or not, include those on the perfect crystal, and any on an element, but not those behind its hull of competing phases."]}}